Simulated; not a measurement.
{"film": "amorphous In–Ga–Zn oxide (In:Ga:Zn = 1:3:6)", "defect": "one added O", "series": "Added O atoms in amorphous In–Ga–Zn oxide (In:Ga:Zn = 1:3:6), from site to site", "method": "Plane-wave PAW DFT in our DFT code, at the one k-point (¼, ¼, ¼) and at the film's own fixed lattice. r²SCAN found the structures, with the middle of a smooth cutoff at 330 eV in the searches and then at 540 eV. HSE06, DD-PBE0 and HISS are single points at those structures, at 510 eV. DD-PBE0 has 1/ε∞ = 0.288 of exact exchange, by the film's calculated ε∞, and HISS is a double range-separated hybrid. An even number of electrons was relaxed without spin, and then tested for a lower magnetic state in r²SCAN, but in the hybrids only at a peroxide's saddles with a narrow gap. \"HSE06, relaxed\" is no single point, but has each structure converged again in HSE06. At each charge DFT relaxed starting structures about the site. Where a first round of those gave a form of the wanted sort, with an even number of electrons, a learned potential proposed more. The lowest form of that sort was taken, which needn't be the lowest in the cell. Where hops were searched, it then settled, step by step, into any lower minimum that it reaches with its charge kept, either over less than 0.2 eV or, if that minimum is no hop away, by a way no higher than its lowest hop. The film wasn't annealed about it. At −2 the added O is an oxide ion like the rest, and is taken to be the one that is left over when all O are matched to the perfect film's sites by the least movement. At 0 two O are bonded, as a peroxide. The first starts lay within about 3.5 Å of the chosen O, and were followed wherever they relaxed to. The charge −1, which has one hole within 4.2 Å of the added O, was searched from their forms. A single hole counts as trapped if two atoms have at least 0.45 of its spin in r²SCAN, by Hirshfeld's moments. r²SCAN tends to spread a hole, and to distort the film too little about it. It may find none where a hybrid would, and the hybrids' single points may bind one too weakly. That, or a missed form, would make the correlation energy U too low. So a hole was also relaxed in HSE06 directly, with the metals pushed back from one O near the defect, and the spin set there. It began from r²SCAN's lowest minimum, or from the form with no hole, and r²SCAN's starts may include its result. In \"HSE06, relaxed\", levels and comparisons between sites take the lower of the two forms, unless that hole went over 4.2 Å away. Where it's over 0.1 eV the lower, those comparisons leave out the other methods' values that involve this charge, as a film's means always do. They leave out those values in every method where HSE06's hole didn't stay at the defect, and r²SCAN's lies over 0.2 eV above one that spread or went elsewhere. A formation energy has the Fermi level at the same method's conduction edge, counts O from ½O₂ at rest, and has Kumagai and Oba's correction for a charge's images. A level (q/q′) is the Fermi level at which those charges' lowest forms tie. Unless they say otherwise, levels are counted from the same method's conduction edge in the perfect cell, with its atoms at rest, so a positive one is in the band. The valence edge is that cell's highest filled level, and a level under it means that the holes would rather be in the band. Two charges' forms may lie at different places, and what is calculated from both then includes the energy of that move. The edges are from a 2×2×2 mesh through Γ. Electrons that spread over more than a quarter of the atoms are the band's, and give no value. Atoms' charges and spins, lengths and harmonic wavenumbers are r²SCAN's, the last with all but the defect's own atoms held. A free energy adds the ideal gases, those atoms' modes and an O₂'s spin states, less the chosen O's three modes for each O of the film that those atoms include or replace, and no other change in the film's vibrations or edges. To see whether the glass itself had relaxed, each of r²SCAN's forms was undone and relaxed, which can miss a gain. A form one hop away wasn't, and may include one. It's the end of a hop that was recorded, and others may end lower. In, Ga and Zn count as bonded to O, F or N within 2.65, 2.35 and 2.5 Å, and to Cl within 0.35 more. Two anions are bonded within 2.1 Å, or 2.3 with Cl. A metal's count of O leaves out an added O₂. Its bond to O is broken or made if it passes that length by 0.15 Å on both sides. Coordinates are in Å from the middle of the defect's anions, or from the O that has most of a lone hole, as are a form's distances to the chosen site and to other forms. The film's change leaves out any atom that is added or taken out, with its bonds.", "film's_making": "The film is modelled by 8 cubic, periodic and stoichiometric cells of 154 atoms, with no surface and no hydrogen of their own. A learned potential cooled each from a melt, at 10 K/ps from 1,900 to 700 K, at no pressure. r²SCAN relaxed the cells to zero pressure, though a cube keeps a shear stress of about 1 GPa, and aged them: it put a vacancy (neutral, and +2) or a proton at each O, or a hydride beside each metal atom, relaxed, undid that and relaxed again, and kept any form that was over 0.04 eV lower with no O–O or metal–metal bond. A wider search can still find lower ones. A sputtered or ALD film isn't made so, and its structure may differ.", "known_errors": "At 30 sites of ten such defects in three compositions, r²SCAN's search was repeated with up to twice the starts and other random shakes. Of their 55 forms, 51 kept their energy within 0.05 eV. The other four differed by 0.3 to 0.5 eV (20 to 35% of r²SCAN's mean gap), two each way, so a search can miss a lower form. In cells four times as large, relaxed again in r²SCAN at the lower cutoff and with no new search, 55 formation energies moved by 0.13 eV, and 39 levels by 0.12 (root mean squares; both about 9% of that gap). Those of charged added O, of two holes and of two trapped electrons moved by up to 0.5. At the same structures, 16 r²SCAN levels differed in VASP by 0.04 eV, and 47 formation energies by 0.08 (root mean squares; 3 and 6% of that gap). From each method's conduction edge, 27 two-electron levels of added O, and of N, F or Cl in an O's place, lay on average 0.60 eV higher in r²SCAN than in the RPA with G₀W₀'s edge, and 0.42 higher in HSE06 (20 and 14% of G₀W₀'s gap). DD-PBE0's and HISS's differed from the RPA's by 2 and 4% of it (root mean squares).", "lab_check": "No energy or level of this defect in an amorphous film was compared with a measurement, so those and their trends with composition are unchecked. We found no sound measured energy of a peroxide of In, Ga or Zn. In crystals, the enthalpies of making Li₂O₂, SrO₂ and BaO₂ from their metals' oxides and O₂ were compared with measured ones, at 298 K and with r²SCAN's harmonic modes. HSE06's were too high by 0.29 eV for each added O (a root mean square; 49% of their size), which misses our bar of 0.2 eV, DD-PBE0's by 49%, HISS's by 41% and r²SCAN's by 27%. HSE06's changes between metals were off by 17% of the measured changes, within our bar of 50%. HSE06's gap of amorphous InGaZnO₄ is 21% under measured ones, and DD-PBE0's and HISS's are 8 to 9% over.", "cell": {"atoms": "In7 Ga21 Zn42 O84", "side_Å": 12.36, "film's_density_g/cm³": 5.44}, "site": "cell 5, site 132, an O that was chosen at random, apart from its cell's others", "cell's_gap_eV": {"r²SCAN": 1.35, "HSE06": 2.53, "DD-PBE0": 3.6, "HISS": 3.42, "HSE06, relaxed": 2.58}, "calculated_static_permittivity_in_the_correction": 11.7, "charges": [{"charge": "0", "starting_structures": "45", "it_is": "a peroxide ion", "bonds": ["O–O at 1.520 Å"], "its_anions": [{"atom": "O", "its_metals_(and_how_many_O_each_has)": "Zn at 2.04 Å (4 O), In at 2.27 Å (5 O), Zn at 2.34 Å (5 O)", "Bader_charge_e": -0.73}, {"atom": "O", "its_metals_(and_how_many_O_each_has)": "Zn at 1.99 Å (5 O), Zn at 2.12 Å (4 O)", "Bader_charge_e": -0.69}], "from_the_chosen_site_Å": 3.01, "film's_change": {"furthest_move": "Zn by 0.53 Å", "move_over_0.5_Å": "1 Zn", "bonds_broken": "1 Zn–O"}, "atoms_within_3.5_Å_xyz": "O -0.22 0.64 0.34; O 0.22 -0.64 -0.34; Zn -1.62 -1.22 0.18; Zn -0.81 1.79 -1.25; Zn 0.09 -0.61 -2.45; In 1.69 1.45 1.26; O 1.95 1.76 -0.74; O -1.64 0.27 -2.29; Ga -0.87 0.23 2.71; O 1.04 -0.09 2.71; O -1.60 -1.36 2.21; O 3.07 -0.67 0.40; Zn 2.13 -1.53 1.82; O -1.33 -3.08 -0.34; O -1.76 1.80 2.26; O -3.38 -0.48 0.32", "its_own_atoms'_wavenumbers_cm⁻¹": [802, 432, 385, 352, 309, 196], "formation_energy_eV": {"r²SCAN": 0.82, "HSE06": 1.01, "DD-PBE0": 0.98, "HISS": 0.85, "HSE06, relaxed": 1.0}, "to_add_for_a_free_energy_eV": {"against": "0.2 bar of O₂"}}, {"charge": "−1", "starting_structures": "8", "its_anions": [{"atom": "O", "its_metals_(and_how_many_O_each_has)": "Zn at 1.98 Å (4 O), Ga at 2.01 Å (5 O), Zn at 2.16 Å (5 O)", "Bader_charge_e": -0.97, "spin": 0.57}], "atoms_with_at_least_0.1_of_the_hole's_spin": [{"atom": "O", "its_metals_(and_how_many_O_each_has)": "Zn at 1.98 Å (4 O), Ga at 2.01 Å (5 O), Zn at 2.16 Å (5 O)", "Bader_charge_e": -0.97, "spin": 0.57, "is_the_defect's_own_atom": true}, {"atom": "O", "its_metals_(and_how_many_O_each_has)": "Ga at 1.92 Å (5 O), Zn at 1.94 Å (4 O), Zn at 2.17 Å (5 O), In at 2.55 Å (6 O)", "Bader_charge_e": -1.18, "spin": 0.24, "from_the_first_Å": 2.4, "is_the_defect's_own_atom": false}], "from_the_chosen_site_Å": 3.79, "film's_change": {"furthest_move": "Zn by 0.55 Å", "move_over_0.5_Å": "1 Zn", "bonds_broken": "1 Zn–O"}, "atoms_within_3.5_Å_xyz": "O 0.00 0.00 0.00; Zn -0.70 0.67 -1.72; Ga 1.89 -0.67 -0.10; Zn -0.48 -1.97 0.74; O 1.94 0.72 1.22; Zn -2.33 0.52 0.85; O 1.02 -2.27 -0.55; O -2.34 -1.42 0.44; O -1.05 -1.08 -2.56; O -1.37 2.15 1.53; Zn 1.18 -0.18 2.76; O 2.67 0.45 -1.38; O -2.33 1.64 -1.34; O 0.74 3.10 0.01; O 0.13 -1.81 2.66; Zn 2.46 2.17 -0.30; O 0.39 1.66 -2.90; In 0.63 2.74 2.07; Zn 0.57 -2.25 -2.61; Zn -2.65 -1.71 -1.52", "formation_energy_eV": {"r²SCAN": -0.11, "HSE06": 0.13, "DD-PBE0": -0.33, "HISS": -0.34, "HSE06, relaxed": 0.07}, "of_which_the_images'_correction_in_r²SCAN_eV": 0.11, "the_hole_as_it_relaxed_in_HSE06_directly,_with_that_method's_lengths_and_spins": {"its_anions": [{"atom": "O", "its_metals_(and_how_many_O_each_has)": "Zn at 2.00 Å (4 O), Ga at 2.06 Å (5 O), Zn at 2.29 Å (5 O)", "spin": 0.78}], "atoms_with_at_least_0.1_of_the_hole's_spin": [{"atom": "O", "its_metals_(and_how_many_O_each_has)": "Zn at 2.00 Å (4 O), Ga at 2.06 Å (5 O), Zn at 2.29 Å (5 O)", "spin": 0.78, "is_the_defect's_own_atom": true}], "from_the_chosen_site_Å": 3.89, "from_the_other_charges'_forms_Å": {"0": 1.9, "−2": 0.3}, "film's_change": {"furthest_move": "Zn by 0.40 Å", "bonds_broken": "1 Ga–O and 1 Zn–O"}, "formation_energy_eV": {"HSE06, relaxed": 0.07}}}, {"charge": "−2", "starting_structures": "39", "it_is": "an oxide ion", "its_anions": [{"atom": "O", "its_metals_(and_how_many_O_each_has)": "Ga at 1.88 Å (4 O), Zn at 1.96 Å (4 O), Zn at 2.11 Å (5 O), Zn at 2.15 Å (5 O)", "Bader_charge_e": -1.31}], "from_the_chosen_site_Å": 3.79, "film's_change": {"furthest_move": "Ga by 0.70 Å", "move_over_0.5_Å": "1 Ga", "bonds_broken": "2 Ga–O"}, "atoms_within_3.5_Å_xyz": "O 0.00 0.00 0.00; Ga 1.83 -0.43 -0.07; Zn -0.50 0.60 -1.79; Zn -1.89 0.41 0.85; Zn -0.24 -2.02 0.71; O 1.37 -2.19 -0.53; O -2.13 -1.57 0.45; O 2.31 0.74 1.32; O -1.05 2.17 1.57; O -0.81 -1.17 -2.62; O -2.07 1.67 -1.42; Zn 1.54 -0.27 2.78; O 2.92 0.44 -1.31; O 1.08 3.05 0.00; O 0.45 -1.88 2.65; Zn -2.36 -1.79 -1.50; Zn -1.29 3.14 -0.27; O 0.68 1.56 -2.94; In 0.99 2.59 2.05", "its_own_atoms'_wavenumbers_cm⁻¹": [569, 416, 340], "highest_filled_Kohn–Sham_level,_where_it's_over_the_valence_edge_and_lies_at_the_defect,_from_the_conduction_edge_eV": {"r²SCAN": -0.84, "HSE06": -1.99, "DD-PBE0": -3.06, "HISS": -2.92, "HSE06, relaxed": -2.06}, "formation_energy_eV": {"r²SCAN": -0.9, "HSE06": -1.13, "DD-PBE0": -2.07, "HISS": -2.12, "HSE06, relaxed": -1.2}, "of_which_the_images'_correction_in_r²SCAN_eV": 0.46, "to_add_for_a_free_energy_eV": {"against": "0.2 bar of O₂", "100 °C": 0.39, "250 °C": 0.54}}], "between_the_charges'_forms_in_r²SCAN_Å": {"0 and −1": 1.9, "0 and −2": 1.7, "−1 and −2": 0.3}, "levels_from_the_conduction_edge_eV": {"(0/−2)": {"r²SCAN": -0.86, "HSE06": -1.07, "DD-PBE0": -1.52, "HISS": -1.48, "HSE06, relaxed": -1.1}, "(0/−1)": {"r²SCAN": -0.93, "HSE06": -0.88, "DD-PBE0": -1.31, "HISS": -1.19, "HSE06, relaxed": -0.92}, "(−1/−2)": {"r²SCAN": -0.79, "HSE06": -1.26, "DD-PBE0": -1.74, "HISS": -1.78, "HSE06, relaxed": -1.27}}, "those_levels_over_the_valence_edge_eV": {"(0/−2)": {"r²SCAN": 0.49, "HSE06": 1.46, "DD-PBE0": 2.07, "HISS": 1.94, "HSE06, relaxed": 1.49}, "(0/−1)": {"r²SCAN": 0.42, "HSE06": 1.65, "DD-PBE0": 2.29, "HISS": 2.24, "HSE06, relaxed": 1.66}, "(−1/−2)": {"r²SCAN": 0.56, "HSE06": 1.27, "DD-PBE0": 1.86, "HISS": 1.64, "HSE06, relaxed": 1.31}}, "correlation_energy_U,_the_second_electron's_level_less_the_first's_eV": {"r²SCAN": 0.14, "HSE06": -0.38, "DD-PBE0": -0.43, "HISS": -0.6, "HSE06, relaxed": -0.34}, "stablest_of_these_charges_at_the_conduction_edge,_before_any_hop": {"r²SCAN": "−2", "HSE06": "−2", "DD-PBE0": "−2", "HISS": "−2", "HSE06, relaxed": "−2"}, "those_methods_agree_on_it": true, "note_on_the_runs": "A run of rough relaxations has up to four, with the time of all and the steps of the longest.", "run_times": ["rough r²SCAN relaxations of a search, in our DFT code, 35 runs (154 to 155 atoms): 81 to 2,046 s each on 4 vCPUs (AMD EPYC, Intel Xeon).", "relaxations with a learned potential, and not DFT, 2 runs (155 atoms): 7 to 10 s each on one shared H100.", "r²SCAN relaxation and single point, in our DFT code, 3 runs (155 atoms): 153 to 438 s each on 8 vCPUs (AMD EPYC, Intel Xeon).", "single points in HSE06, DD-PBE0, HISS, with the search for lower states, in our DFT code, 2 runs (155 atoms): 1,498 to 5,389 s each on 16 vCPUs (Intel Xeon).", "HSE06 relaxation and single point, in our DFT code, 2 runs (155 atoms): 659 to 2,245 s each on 16 vCPUs (AMD EPYC).", "r²SCAN force constants by finite differences, in our DFT code, 3 runs (154 to 155 atoms): 230 to 651 s each on 8 vCPUs (AMD EPYC, Intel Xeon).", "HSE06 relaxation and single point, in our DFT code, 2 runs (155 atoms): 49 to 53 s each on one H100.", "single points in HSE06, DD-PBE0, HISS, with the search for lower states, in our DFT code (155 atoms): 36 s on one H100.", "the molecule O₂ in each method, in our DFT code (2 atoms): 270 s on 8 vCPUs (AMD EPYC).", "r²SCAN relaxation and single point, in our DFT code (154 atoms): 11 s on one H200.", "single points in HSE06, DD-PBE0, HISS, with the search for lower states, in our DFT code (154 atoms): 50 s on one H200.", "HSE06 relaxation and single point, in our DFT code (154 atoms): 19 s on one H200.", "single points in r²SCAN, HSE06, DD-PBE0, HISS, with the search for lower states, in our DFT code (154 atoms): 94 s on one H200.", "single points in HSE06, with the search for lower states, in our DFT code (154 atoms): 34 s on one H200."]}